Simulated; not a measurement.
{"formula": "Ba2ScInSe5", "space_group": "Cmc2_1", "property": "refractive index and optical absorption", "method": {"name": "r²SCAN+rVV10 by independent particles, moved to HSE06's gap, without excitons, local fields, phonons or spin–orbit coupling", "program": "dft", "known_error": "In our tests on 54 crystals with direct gaps over 1.2 eV, it missed the refractive index measured below the gap by 3% on average, while Abbe numbers were about a quarter too high, and absorption near the edge was often only half the measured."}, "notes": ["The onsets share the error of HSE06's gap. In our tests on 150 semiconductors to which it gave 1 to 4 eV, HSE06 missed the measured gap by 0.3 eV on average, and was up to about 1 eV too narrow in ionic ones.", "The remaining notes are on the crystal's structure and ground state.", "The gap in r²SCAN+rVV10 is typically 20 to 30% too narrow, by our tests."], "caution": "Some of these results are doubtful; see the notes after them.", "structure": {"cell": {"a": 4.192, "b": 18.625, "c": 13.234}, "sites": [["Ba", "4a", 0, 0.1187, 0], ["Ba", "4a", 0, 0.1349, 0.3726], ["Sc", "4a", 0, 0.2126, 0.665], ["In", "4a", 0, 0.4458, 0.2442], ["Se", "4a", 0, 0.0541, 0.629], ["Se", "4a", 0, 0.2908, 0.0343], ["Se", "4a", 0, 0.3096, 0.3084], ["Se", "4a", 0, 0.3511, 0.683], ["Se", "4a", 0, 0.4952, 0.9155]], "relaxed_in": "r²SCAN+rVV10", "starting_structure": "a calculated one from the Alexandria database"}, "values": {"refractive_index_at_long_wavelengths": 2.53, "electronic_permittivity": 6.38, "refractive_index_at_589_nm": 2.78, "refractive_index_at_589_nm_by_polarisation": {"along a": 2.83, "along b": 2.74, "along c": 2.77}, "birefringence_at_long_wavelengths": 0.064, "birefringence_at_589_nm": 0.097, "abbe_number": null, "onset_of_direct_absorption_at_1_per_μm_eV": 2.29, "onset_above_band_gap_eV": 0.11, "onset_of_direct_absorption_at_10_per_μm_eV": 3.11, "direct_absorption_at_589_nm_per_μm": 0, "efficiency_of_an_ideal_solar_cell_0.5_μm_thick_by_direct_absorption_percent": 15.8}, "ground_state": {"method": "r²SCAN+rVV10", "program": "dft", "energy_above_hull_meV_per_atom": 2, "magnetic_order": "none"}, "notes_on_the_results": {"notes": ["Every transition is moved up by 0.45 eV, which makes the least direct gap 2.19 eV, as in HSE06. That is also its band gap.", "The transition across r²SCAN+rVV10's least direct gap, at Γ, is allowed: its Kane energy 2|p|²/m is 1.19 eV, as a mean over polarisations (0.00 along a, 3.6 along b and 0.00 along c). Another strong transition lies only 0.09 eV higher, and isn't counted.", "Some polarisation reaches 1 per μm at 2.22 eV, and at 2.34 eV all of them do, a spread of 0.12 eV. By axis, it is first reached at 2.31 eV along a, 2.22 eV along b and 2.34 eV along c.", "Up to 9 eV, the mean ε₂, smoothed by 0.1 eV, has a peak of 8.6 at 6.7 eV.", "The mean index rises by 0.2257 from 656 to 486 nm, for an Abbe number of 7.9, which doesn't count, since the crystal absorbs at or near those wavelengths.", "Sunlight (AM1.5G) offers 10.9 mA/cm² above the band gap of 2.19 eV, of which a film 500 nm thick on a mirror, with no reflection at its front, absorbs 9.1. With only the radiative loss of a perfect absorber with that gap, a film's efficiency would be 15.8%.", "Spin–orbit coupling, which is left out, narrows the least direct gap by 0.13 eV, and may move the onsets by as much. The absorption at 589 nm could then be much stronger."]}, "run_times": {"this_property": ["HSE06 single point with band energies (18 atoms, 20 k-points, bands at 2 k-points): 38 s on 16 vCPUs (AMD EPYC).", "r²SCAN+rVV10 single point with independent-particle optics (18 atoms, 40 k-points, 20-point k-mesh for the optics, 246 bands, k·p interpolation between the k-points): 3.5 min on 4 vCPUs (AMD EPYC).", "r²SCAN+rVV10 single point with independent-particle optics (18 atoms, 40 k-points, 1 k-point for the optics, 64 empty bands): 1.8 min on 4 vCPUs (AMD EPYC).", "Together these used 31 vCPU-minutes."]}}